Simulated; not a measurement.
{"formula": "TaPd3", "space_group": "I4/mmm", "property": "relaxed structure and ground state", "method": {"name": "r²SCAN", "program": "VASP 6.6.1", "in_general": "The crystal is relaxed with density functional theory in VASP, a plane-wave PAW code, using r²SCAN, a meta-GGA functional, with spin. DFT starts from a learned potential's guess (PET-MAD or PET-OMat) where that lies near the starting structure, and from the starting structure too where the guess goes far. A few collinear magnetic orders are tried wherever a moment survives, and the relaxation keeps the starting symmetry unless such an order lowers it. All this is at 0 K, for perfectly ordered crystals, without zero-point energy, spin–orbit coupling, a Hubbard U or long-range dispersion forces. VASP gives the energies, forces and stresses, and our own optimiser moves the atoms and the cell, with the stress corrected for the finite cutoff."}, "values": {"volume_Å3_per_atom": 15.18, "density_g_per_cm3": 13.68, "formation_energy_eV_per_atom": -0.481, "cohesive_energy_eV_per_atom": 5.52, "band_gap_eV": 0.0, "magnetic_order": "none"}, "structure": {"cell": {"a": 3.896, "c": 8.002}, "sites": [["Ta", "2a", 0, 0, 0], ["Pd", "2b", 0, 0, 0.5], ["Pd", "4d", 0, 0.5, 0.25]], "relaxed_in": "r²SCAN", "starting_structure": "a measured one from the Crystallography Open Database", "before_relaxation": {"space_group": "I4/mmm", "cell": {"a": 3.88, "c": 7.978}, "sites": [["Ta", "2a", 0, 0, 0], ["Pd", "2b", 0, 0, 0.5], ["Pd", "4d", 0, 0.5, 0.25]]}}, "measured": ["Measured at an unlisted temperature: a = 3.880 Å and c = 7.978 Å (Transactions of the Metallurgical Society of AIME 227, 1028, 1963; COD 1523443). The relaxed volume is 1.1% larger."], "notes_on_the_results": {"notes": ["Relaxed TaPd₃: space group I4/mmm, 4 atoms in the primitive cell, 15.18 Å³ per atom, 13.68 g/cm³", "Neighbours: Ta has 12 Pd (4 at 2.75 and 8 at 2.79 Å) [cuboctahedron]. Pd1 has 4 Ta at 2.75 Å and 8 Pd at 2.79 Å [cuboctahedron]. Pd2 has 8 Pd (4 at 2.75 and 4 at 2.79 Å) and 4 Ta at 2.79 Å [cuboctahedron]. The shortest Ta–Ta distance is 3.90 Å.", "Formation energy: −0.481 eV per atom, from bcc Ta (space group Im-3m) and fcc Pd (space group Fm-3m, ferromagnetic in r²SCAN, unlike the real metal; the moments lower it by about 10 meV per atom).", "Cohesive energy: 5.52 eV per atom, from free atoms. The elements' own are Ta 7.90, Pd 4.09. These all leave out spin–orbit coupling, which usually lowers a free atom's energy more than a bound one's, and so would probably lower the crystal's cohesive energy by up to about 0.11 eV per atom.", "Magnetism: no moments. No lower state came from starting with parallel spins.", "Band gap (r²SCAN): none, so it is a metal. The density of states at the Fermi level, averaged over about 0.1 eV, is 0.33 per eV per atom."]}, "run_times": {"this_calculation": ["VASP, r²SCAN single point, 3 runs (4 atoms, light settings): from 49 s (75 k-points, spin-polarised) to 2.4 min (400 k-points, spin-polarised) on 4 vCPUs (Intel Xeon), summing to 4.5 min.", "The learned potential PET-OMat, finite-difference Hessian to precondition DFT's relaxation, 2 runs (4 atoms): 10 to 12 s each on 4 vCPUs.", "VASP, r²SCAN relaxation (4 atoms, 400 k-points, 1 step): 78 s on 4 vCPUs (Intel Xeon).", "VASP, r²SCAN relaxation (4 atoms, 2,025 k-points, 2 steps): 2.8 min on 16 vCPUs (AMD EPYC).", "VASP, r²SCAN single point with band energies (4 atoms, 800 k-points, bands at 199 k-points): 2.6 min on 4 vCPUs (Intel Xeon).", "Together these used 81 vCPU-minutes."]}}